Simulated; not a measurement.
{"formula": "Cu2MgSnSe4", "space_group": "Pmn2_1", "property": "orbital make-up of the electronic states", "method": {"name": "r²SCAN, with Löwdin's projections of the states", "program": "our DFT code", "known_error": "In our tests on 61 crystals, our DFT code and VASP agreed within 0.05 eV on a centre and 1 point on a share nine times in ten, but another choice of orbitals often changes a share by 10 to 60% of itself, and typically moves a centre by 0.1 eV, or by 0.3 for an early metal's d and 0.7 for a metal's p."}, "notes": ["Our DFT code projects the states on free atoms' orbitals, made orthogonal by Löwdin's method, and our own script averages over energy, so counts and shares are approximate.", "A shell's centre is the mean energy of the middle 80% of its filled states, over all its element's atoms, and its marks are the means around their 10% and 90% points. Its count includes its share of the bonds, so a formally empty shell has one too.", "Energies are from the valence-band top, and states are counted down to −12 eV, or −17 for Sn 5s, Sn 5p and Se 4p. A shell may have gaps between its marks, so its centre is a mean and needn't be a level. Weight in a distant band can pull a mark far out, and the centre too.", "The shares of the highest filled and the lowest empty state are means over any states that are degenerate with them. Those within 0.3 eV can differ, since a flatter band nearby can outweigh that state.", "The rest of the states lies in shells that aren't named, such as most elements' outer s, or in no orbital, as between the atoms. At the lowest empty state it is so large that the named shells are a poor description. Most metals' empty p shells aren't projected on, so their neighbours' counts and shares take in part of that weight.", "These states are calculated without spin–orbit coupling, which would split Se 4p and Sn 5p.", "The remaining notes are on the crystal's structure and ground state.", "r²SCAN puts Cu's and Ag's filled d levels too high, so such a compound's gap is typically 0.6 to 1.1 eV too narrow, and can close."], "caution": "Some of these results are doubtful; see the notes after them.", "structure": {"cell": {"a": 8.169, "b": 7.024, "c": 6.703}, "sites": [["Cu", "4b", 0.2501, 0.1702, 0], ["Mg", "2a", 0, 0.3342, 0.4959], ["Sn", "2a", 0, 0.6694, 0.9969], ["Se", "2a", 0, 0.3198, 0.8822], ["Se", "2a", 0, 0.6851, 0.3819], ["Se", "4b", 0.2504, 0.1495, 0.3599]], "relaxed_in": "r²SCAN", "starting_structure": "a calculated one from the Open Quantum Materials Database"}, "values": {"filled_shells": {"Cu 3d": {"electrons_per_atom": 9.8, "centre_eV": -1.76, "lower_mark_eV": -3.5, "upper_mark_eV": -0.7}, "Sn 5s": {"electrons_per_atom": 1.3, "centre_eV": -8.62, "lower_mark_eV": -14.2, "upper_mark_eV": -5.0}, "Sn 5p": {"electrons_per_atom": 2.0, "centre_eV": null, "lower_mark_eV": null, "upper_mark_eV": -1.9}, "Se 4p": {"electrons_per_atom": 4.9, "centre_eV": -3.58, "lower_mark_eV": -5.5, "upper_mark_eV": -0.9}}, "shares_within_0.3_eV_of_the_valence_band_top_percent": {"Cu 3d": 48, "Se 4p": 48, "Sn 5p": 1, "the rest": 3}, "shares_within_0.3_eV_of_the_conduction_band_bottom_percent": {"Se 4p": 39, "Sn 5s": 20, "Cu 3d": 6, "the rest": 34}, "shares_of_the_highest_filled_state_percent": {"Se 4p": 52, "Cu 3d": 46, "the rest": 1}, "shares_of_the_lowest_empty_state_percent": {"Se 4p": 30, "Sn 5s": 21, "Cu 3d": 3, "the rest": 46}}, "ground_state": {"method": "r²SCAN", "program": "our DFT code", "energy_above_hull_meV_per_atom": 25, "magnetic_order": "none"}, "notes_on_the_results": {"notes": ["Part of Sn 5p lies far down, among the s bands, which pull its lower mark down to −13.7 eV, and can pull its centre too, which comes out at −5.79 eV, so neither is given as a value.", "At the conduction-band bottom the band is so light that few k-points lie near it, so the shares within 0.3 eV of it may be off by 10 points."]}, "run_times": {"this_property": ["Our DFT code, r²SCAN single point with density of states (16 atoms, 80 k-points, 504-point k-mesh for the density of states): 72 s on 16 vCPUs (AMD EPYC)."]}}